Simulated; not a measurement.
{"formula": "LiAg2NpS4", "space_group": "P2/m", "property": "electric field gradients and quadrupole couplings", "method": {"name": "r²SCAN", "program": "dft", "known_error": "In our tests on 74 crystals, none a known magnet or with a U, 83 quadrupole couplings lay typically 10% from the measured ones, but small ones can be far off, and in four salts with nearly degenerate d orbitals Fe's Mössbauer splittings were mostly 1.6 to 3 times too large."}, "notes": ["The gradients are for atoms at rest. Vzz is the tensor's principal value of largest size. A coupling is the size of eQVzz/h, for the isotope's tabulated quadrupole moment Q (Stone, IAEA, INDC(NDS)-0833, 2021). A site's number counts its element's sites in the structure's order.", "Spin–orbit coupling is left out, which can move the gradients at and beside Np. In our tests it moved some heavy elements' by next to nothing, and Bi's in Bi₂Se₃ by over half.", "The gradients are those of the magnetic state, whose order, uneven filling of the orbitals or slight distortion can give a site a gradient or an asymmetry that the structure's symmetry forbids. Where it makes a site's atoms differ, the largest is given. An NQR line leaves out the hyperfine field of that order, which would split it.", "The remaining notes are on the crystal's structure and ground state.", "A partly filled 5f shell has several states in r²SCAN, and a calculation can end in one that is up to 0.1 eV per atom above the lowest, with another gap and another ranking of the magnetic orders.", "The ground state's moments on neptunium are the spins alone, without the orbital moments that spin–orbit coupling brings. The real moments on neptunium, and their order, may be quite different, or they may vanish.", "r²SCAN puts the filled 5f levels of neptunium too high and the empty ones too low, which can close a gap.", "r²SCAN can give a metal moments that are too large, or that the real one lacks, and can choose the wrong order."], "caution": "Some of these results are doubtful; see the notes after them.", "values": {"sites": {"Li": {"Vzz_1e21_V_per_m2": 0.03}, "Ag1": {"Vzz_1e21_V_per_m2": -3.52, "asymmetry": 0.19}, "Ag2": {"Vzz_1e21_V_per_m2": -2.36, "asymmetry": 0.27}, "Np": {"Vzz_1e21_V_per_m2": null}, "S1": {"Vzz_1e21_V_per_m2": -0.27, "asymmetry": 0.64, "isotope": "33S", "quadrupole_coupling_size_MHz": 0.445, "highest_NQR_line_MHz": 0.238}, "S2": {"Vzz_1e21_V_per_m2": 1.66, "asymmetry": 0.09, "isotope": "33S", "quadrupole_coupling_size_MHz": 2.78, "highest_NQR_line_MHz": 1.39}}}, "structure": {"cell": {"a": 6.32, "b": 4.007, "c": 6.525, "beta": 107.88}, "sites": [["Li", "1a", 0, 0, 0], ["Ag", "1e", 0.5, 0.5, 0], ["Ag", "1g", 0.5, 0, 0.5], ["Np", "1f", 0, 0.5, 0.5], ["S", "2m", 0.2384, 0, 0.7434], ["S", "2n", 0.2335, 0.5, 0.2456]], "relaxed_in": "r²SCAN", "starting_structure": "a calculated one from the Alexandria database"}, "ground_state": {"method": "r²SCAN", "program": "dft", "energy_above_hull_meV_per_atom": 77, "magnetic_order": "antiferromagnetic"}, "notes_on_the_results": {"notes": ["In 10²¹ V/m², Vzz comes out as +23.2 (asymmetry 0.26) at Np. That isn't given as a value, since the f shell may be partly filled, and this calculation can't be relied on for which of its orbitals are filled.", "At Ag1, Ag2, S1 and S2, a coarser mesh of k-points may change the gradient by up to a quarter, or by 0.04 × 10²¹ V/m² where it is small.", "At Li the asymmetry comes out as 0.48, with Vzz at 74° to its shortest bond (to S), and 7Li's coupling and highest NQR line as 0.028 and 0.014 MHz. Only Vzz is given as a value, and it shows only that the gradient is near zero, since in a metal so small a one may be mostly the k-mesh's noise.", "The remaining notes are on the crystal's structure and ground state.", "The ground state's bands, in r²SCAN, touch or overlap only slightly, and that functional can close a real gap."]}, "run_times": {"this_property": ["r²SCAN single point with electric field gradients, 2 runs (16 atoms, spin-polarised): 57 s (280 k-points) and 3.0 min (576 k-points) on 16 vCPUs (Intel Xeon)."]}}